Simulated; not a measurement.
{"formula": "KCoF3", "space_group": "Pm-3m", "property": "a first look at the mean thermal expansion and, from orthorhombic up, each axis's", "method": {"name": "quasi-harmonic phonons in a learned potential, starting from the crystal as relaxed in r²SCAN+U (U = 2.3 eV on Co)", "program": "the learned potential PET-OMat", "settings": {"potential": "PET-OMat"}, "run_in": "PET-OMat", "by_quantity": ["bulk modulus: PET-OMat, Reuss's bound at 300 K, on a structure that the potential relaxed and DFT didn't", "Grüneisen parameter, linear thermal expansion: PET-OMat, quasi-harmonic to first order, on a structure that the potential relaxed and DFT didn't, at 300 K", "heat capacity: PET-OMat, quasi-harmonic to first order, at constant pressure, on a structure that the potential relaxed and DFT didn't, at 300 K", "mean linear thermal expansion: PET-OMat, quasi-harmonic to first order, on a structure that the potential relaxed and DFT didn't"], "in_general": "The potential, not DFT, relaxes the crystal, whose phonons are calculated with it pulled and pushed. Grüneisen's relation gives the expansion, at the volume of 0 K. A potential's phonons can change erratically with strain. Which axis expands most is often wrong. The potential gives the forces and stresses. Our own scripts relax the crystal and take its compliance and force constants by finite differences, phonopy interpolates those, and the scripts sum over the modes.", "caveats": ["This first-order formula was chosen here over the full quasi-harmonic one because it matched measured expansions better, and this crystal may have been among those compared."]}, "structure": {"cell": {"a": 4.064}, "sites": [["K", "1a", 0, 0, 0], ["Co", "1b", 0.5, 0.5, 0.5], ["F", "3c", 0, 0.5, 0.5]], "relaxed_in": "r²SCAN+U (U = 2.3 eV on Co)", "starting_structure": "a measured one from the Crystallography Open Database"}, "values": {"mean_linear_thermal_expansion_at_300_K_by_a_learned_potential_in_10⁻⁶/K": 17.1, "mean_linear_thermal_expansion_from_300_to_1000_K_by_a_learned_potential_in_10⁻⁶/K": 18.6, "mean_Grüneisen_parameter_at_300_K_by_a_learned_potential": 1.27, "thermal_pressure_coefficient_at_300_K_by_a_learned_potential_in_MPa/K": 3.4, "Reuss_bulk_modulus_at_300_K_by_a_learned_potential_in_GPa": "63.9 (and 68.8 at 0 K without vibrations)", "heat_capacity_at_constant_pressure_at_300_K_by_a_learned_potential_in_J/(K·mol_of_atoms)": 23.2, "thermal_expansion_along_a_at_300_K_by_a_learned_potential_in_10⁻⁶/K": 17.1, "thermal_expansion_along_b_at_300_K_by_a_learned_potential_in_10⁻⁶/K": 17.1, "thermal_expansion_along_c_at_300_K_by_a_learned_potential_in_10⁻⁶/K": 17.1}, "notes_on_the_results": {"notes": ["Thermal expansion, quasi-harmonic to first order, in the learned potential PET-OMat, which learned PBE. The potential itself relaxed the crystal, to 13.99 Å³ per atom, and every value here is for that structure, which DFT didn't relax. The phonons are on a dense mesh, with the crystal pulled and pushed a little. It leaves out electrons, spins, defects, melting and other changes of phase, and any anharmonicity beyond the modes' shift with strain. PET-OMat learned the oxides and fluorides of Co with a Hubbard U. PET-OMat takes no spins as input, and learned mostly from parallel ones.", "At 300 K the mean linear coefficient is 17.1 × 10⁻⁶/K. The mean coefficient is 9.1 at 100 K, 14.9 at 200 K, 18.0 at 400 K, 18.5 at 500 K, 18.9 at 700 K and 19.1 at 1000 K, and averages 18.6 from 300 to 1000 K. The modes and the stiffness are kept as at 0 K, so a real crystal's coefficient usually rises further when hot.", "At 300 K the coefficient is the mean Grüneisen parameter, 1.27, times the heat capacity, 2.67 J/(K cm³), over three times the bulk modulus, 66.3 GPa by Reuss's bound, all at the volume that zero-point motion gives at 0 K. The first two multiply to the thermal pressure coefficient, by which the pressure rises at fixed volume: 3.40 MPa/K.", "The lowest third of the modes, at 97 cm⁻¹ on average and with 51% of their kinetic energy on K, have a Grüneisen parameter of 1.13, and add 5.4 × 10⁻⁶/K to the mean coefficient. For the middle third (171 cm⁻¹, 70% on F) those are 0.88 and 4.1, and for the highest (330 cm⁻¹, 72% on F) 1.90 and 7.6.", "Zero-point motion changes the static crystal's volume by +1.00%, and warming to 300 K by a further +0.97%. That takes the bulk modulus from the static crystal's 68.8 GPa to 63.9. The heat capacity at 300 K is 22.7 J/(K·mol of atoms) at constant volume, and 23.2 at constant pressure."]}, "run_times": {"this_calculation": ["The learned potential PET-OMat, relaxation (5 atoms): 8 s on 4 vCPUs (Intel Xeon).", "The learned potential PET-OMat, relaxation, and quasi-harmonic phonons in supercells (5-atom unit cell): 30 s on 4 vCPUs (Intel Xeon).", "Together these used 2.5 vCPU-minutes."]}}